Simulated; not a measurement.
{"formula": "MgCd(CO3)2", "space_group": "R-3", "property": "effective masses", "method": {"name": "r²SCAN without spin–orbit coupling or phonons, as the bare bands' conductivity masses, averaged over each edge's carriers at 300 K", "program": "The DFT code and BoltzTraP2 26.3.1", "known_error": "We have no test on bands as narrow as its holes', whose masses depend strongly on the functional, and whose real carriers often hop as small polarons, while in our tests the electrons' masses of 12 semiconductors were 8% off HSE06's."}, "notes": ["A carrier's mass is the harmonic mean over directions.", "The distance to the next band is the least at one k-point, among the states within 0.1 eV of the edge.", "Values are capped at 50 mₑ. A heavier mass is only rough, and the interpolation's noise can make it far too light.", "Coordinates of k are in the reciprocal axes of the conventional cell.", "The remaining notes are on the crystal's structure and ground state.", "The gap in r²SCAN is typically 20 to 30% too narrow, by our tests."], "structure": {"cell": {"a": 4.787, "c": 15.572}, "sites": [["Mg", "3a", 0, 0, 0], ["Cd", "3b", 0, 0, 0.5], ["C", "6c", 0, 0, 0.2553], ["O", "18f", 0.0285, 0.2815, 0.7452]], "relaxed_in": "r²SCAN", "starting_structure": "a calculated one from the Materials Project"}, "values": {"electron_mass_mₑ": 0.92, "electron_masses_by_direction_mₑ": {"in the ab plane": 0.64, "along c": 6.3}, "electron_density_of_states_mass_mₑ": 1.4, "effective_density_of_conduction_states_at_300_K_per_cm3": 4e+19, "conduction_bottom_at": "Γ", "distance_to_the_next_conduction_band_eV": 1.2, "hole_mass_mₑ": 3.7, "hole_masses_by_direction_mₑ": {"in the ab plane": 2.5, "along c": "over 50"}, "hole_density_of_states_mass_mₑ": 15, "effective_density_of_valence_states_at_300_K_per_cm3": 1.4e+21, "valence_top_at": "zone-boundary point k = (0.5, 0, 0.5)", "distance_to_the_next_valence_band_eV": 0.02}, "ground_state": {"method": "r²SCAN", "program": "dft", "energy_above_hull_meV_per_atom": 0, "magnetic_order": "none"}, "notes_on_the_results": {"notes": ["Holes, whose edge lies at the zone-boundary point k = (0.5, 0, 0.5): 2.47 mₑ in the ab plane and 97 along c, with a harmonic mean of 3.66. Their density-of-states mass, with all bands and valleys, is 14.7 mₑ. At the edge's own wavevector, the next band lies 0.43 eV lower. Among the states within 0.1 eV of the edge, that vertical distance falls to about 0.02 eV."]}, "run_times": {"this_property": ["r²SCAN single point with band energies (10 atoms, 100 k-points, bands at 114 k-points): 7 s on 4 vCPUs (AMD EPYC).", "r²SCAN single point with band energies, 4 runs (10 atoms, 100 k-points): from 6 s (bands at 259 k-points) to 12 s (bands at 320 k-points) on 16 vCPUs (Intel Xeon), summing to 34 s.", "BoltzTraP2, band interpolation and Boltzmann transport (10 atoms, 3 bands, 631 irreducible k-points): 8 s on 4 vCPUs (AMD EPYC).", "Together these used 10 vCPU-minutes."]}}